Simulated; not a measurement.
{"formula": "CeFe4P12", "space_group": "Im-3", "property": "relaxed structure and ground state", "method": {"name": "PBE", "program": "VASP 6.6.1", "in_general": "The crystal is relaxed with density functional theory in VASP, a plane-wave PAW code, using PBE, a GGA functional, with spin. DFT starts from a learned potential's guess (PET-MAD or PET-OMat) where that lies near the starting structure, and from the starting structure too where the guess goes far. A few collinear magnetic orders are tried wherever a moment survives, and the relaxation keeps the starting symmetry unless such an order lowers it. All this is at 0 K, for perfectly ordered crystals, without zero-point energy, spin–orbit coupling, a Hubbard U or long-range dispersion forces. VASP gives the energies, forces and stresses, and our own optimiser moves the atoms and the cell, with the stress corrected for the finite cutoff."}, "notes": ["Ce's 4f electrons are in the valence. Functionals often place such levels poorly, and we haven't tested PBE on them."], "structure": {"cell": {"a": 7.79}, "sites": [["Ce", "2a", 0, 0, 0], ["Fe", "8c", 0.25, 0.25, 0.25], ["P", "24g", 0, 0.1517, 0.3508]], "relaxed_in": "PBE", "starting_structure": "a calculated one from the Materials Project", "before_relaxation": {"space_group": "Im-3", "cell": {"a": 7.751}, "sites": [["Ce", "2a", 0, 0, 0], ["Fe", "8c", 0.25, 0.25, 0.25], ["P", "24g", 0, 0.1509, 0.3515]]}}, "values": {"volume_Å3_per_atom": 13.9, "density_g_per_cm3": 5.16, "formation_energy_eV_per_atom": -0.681, "band_gap_eV": 0.45, "least_direct_gap_eV": 0.51, "magnetic_order": "none"}, "notes_on_the_results": {"notes": ["Relaxed CeFe₄P₁₂: space group Im-3, 17 atoms in the primitive cell, 13.90 Å³ per atom, 5.16 g/cm³", "Neighbours: Ce has 12 P at 2.98 Å and 8 Fe at 3.37 Å [distorted CeP₁₂ icosahedron]. Fe has 6 P at 2.24 Å and 2 Ce at 3.37 Å [FeP₆ octahedron, angles 83 to 97°]. P has 2 Fe at 2.24 Å, 2 P at 2.33 and 2.36 Å and 1 Ce at 2.98 Å. The shortest Fe–Fe distance is 3.90 Å.", "Formation energy: −0.681 eV per atom, from fcc Ce (space group Fm-3m), ferromagnetic bcc Fe (space group Im-3m) and black P (space group Cmce; measured enthalpies usually start from red P or else from white P, which lies higher).", "Magnetism: no moments. No lower state came from starting with parallel or opposed spins.", "Band gap (PBE): 0.45 eV, indirect, from Γ to N. The least direct gap is 0.51 eV, at Γ."]}, "run_times": {"this_calculation": ["VASP, PBE single point, 9 runs: from 1.9 min (17 atoms, 32 k-points, light settings) to 34 min (34 atoms, 54 k-points, spin-polarised, light settings) on 32 vCPUs, summing to 2.0 h.", "The learned potential PET-OMat, finite-difference Hessian to precondition DFT's relaxation (17 atoms): 11 s on 4 vCPUs (Intel Xeon).", "VASP, PBE relaxation (17 atoms, 4×4×4 k-mesh, 2 steps): 6.5 min on 32 vCPUs (AMD EPYC).", "VASP, PBE single point with band energies (17 atoms, 5×5×5 k-mesh, bands at 45 k-points): 2.3 min on 32 vCPUs (AMD EPYC).", "Together these used 67 vCPU-hours."]}}